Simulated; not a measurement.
{"formula": "CsFeO4", "space_group": "Pnma", "property": "effective masses", "method": {"name": "r²SCAN+U without spin–orbit coupling or phonons, as the bare bands' conductivity masses, averaged over each edge's carriers at 300 K", "program": "The DFT code and BoltzTraP2 26.3.1"}, "notes": ["A carrier's mass is the harmonic mean over directions.", "The distance to the next band is the least at one k-point, among the states within 0.1 eV of the edge.", "A density-of-states mass is that of one band with both spins which would hold as many carriers.", "The moments are held in their order, which a real crystal may have lost at 300 K. Another order, even of nearly the same energy, can halve or double a heavy mass.", "These masses can depend strongly on the U, and with the same U two codes differed by a quarter in one of our tests. Real carriers in such a crystal may hop as small polarons, which are left out.", "Coordinates of k are in the reciprocal axes of the conventional cell.", "The remaining notes are on the crystal's structure and ground state.", "In our tests on oxides, the gap in r²SCAN with a U missed measured ones by 0.5 eV on average, and was about as often too wide as too narrow.", "r²SCAN+U can choose the wrong magnetic order, or give one to a crystal that really has none."], "caution": "Some of these results are doubtful; see the notes after them.", "values": {"electron_mass_mₑ": 16, "electron_masses_by_direction_mₑ": {"along b": 12, "along c": 14, "along a": 31}, "electron_density_of_states_mass_mₑ": 9.8, "effective_density_of_conduction_states_at_300_K_per_cm3": 7.7e+20, "conduction_bottom_at": "near k = (0, 0, 0.4)", "distance_to_the_next_conduction_band_of_its_spin_eV": 0.0, "distance_to_the_conduction_bottom_of_the_other_spin_eV": 0.75, "hole_mass_mₑ": 15, "hole_masses_by_direction_mₑ": {"along b": 8.1, "along a": 23, "along c": 36}, "hole_density_of_states_mass_mₑ": 13, "effective_density_of_valence_states_at_300_K_per_cm3": 1.2e+21, "valence_top_at": "zone-boundary point k = (0.5, 0.5, 0)", "distance_to_the_next_valence_band_of_its_spin_eV": 0.0, "distance_to_the_valence_top_of_the_other_spin_eV": 0.72}, "structure": {"cell": {"a": 10.039, "b": 5.686, "c": 7.956}, "sites": [["Cs", "4c", 0.1952, 0.25, 0.1494], ["Fe", "4c", 0.0405, 0.25, 0.7092], ["O", "4c", 0.1291, 0.25, 0.5417], ["O", "4c", 0.3842, 0.25, 0.8332], ["O", "8d", 0.075, 0.0205, 0.819]], "relaxed_in": "r²SCAN+U (U = 2.5 eV on Fe)", "starting_structure": "a guess, made by putting other elements into another crystal's structure, and relaxing or resizing it with learned potentials"}, "ground_state": {"method": "r²SCAN+U", "program": "dft", "energy_above_hull_meV_per_atom": 351, "magnetic_order": "ferromagnetic"}, "notes_on_the_results": {"notes": ["Two bands of one spin meet at the valence top, to within 5 meV.", "HSE06 puts the valence top at Γ, so the holes' masses may differ from these.", "The gap of these bands, 0.30 eV, is well under HSE06's, 1.75, but HSE06 can overstate the gaps of such compounds, so either may be the nearer.", "The real crystal may be a metal, without these band edges.", "The remaining notes are on the crystal's structure and ground state.", "In its magnetic order, a distortion shifts atoms by up to 0.03 Å, which is averaged out in the structure that is given."], "on_the_method": {"known_error": "We have no test on magnets or on bands as narrow as its electrons' and holes', whose masses depend strongly on the functional and the U, and whose real carriers often hop as small polarons."}}, "run_times": {"this_property": ["r²SCAN+U single point with band energies, 6 runs (24 atoms, 96 k-points, spin-polarised): from 41 s (bands at 2 k-points) to 4.8 min (bands at 320 k-points) on 16 vCPUs (Intel Xeon), summing to 13 min.", "BoltzTraP2, band interpolation and Boltzmann transport (24 atoms, 8 bands, 205 irreducible k-points): 5 s on 4 vCPUs (AMD EPYC).", "Together these used 3.5 vCPU-hours."]}}